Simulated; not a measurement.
{"series": "The 180° wall on (110), with the tetragonal pattern reversed and the polar layers in register, moving so that the threefold oxygens pass through the cations' plane, into the next tetrahedron along c, with La in place of a cation, with a charge of −1, at (0, 0, 0) of the non-polar parent's cell, in a supercell of 216 sites", "what_changes": "the crystal", "about": "These values are gathered from the members' own records, and the series may have further members that aren't given here. A pair of members is compared in the methods that have both. The methods disagree on it if two put it in opposite orders, each by more than any stated margin, and it's otherwise too close to tell if one is within that margin. Signs are counted likewise. A percentage is null where the mean size is within the margin. Agreement between methods doesn't show that they're right.", "quantities": [{"quantity": "the defect's binding energy to the wall, in eV", "methods_and_checks": ["Plane-wave PAW DFT at 0 K in the DFT code. The structures are r²SCAN+rVV10's, and the other methods are single points on those, scaled to their own lattices. No measured binding energy was found. In cells of 1.5 to 2.25 times the area, those of 54 cases in wurtzites changed on average by 7% of their mean size (one more took another form), three in PbTiO₃ by 27% and nine in HfO₂ by 23%."], "members": [{"member": "HfO₂", "note": "The clean barrier in this cell is 20% above that of the same wall in its narrowest cell, for equal areas. At its lowest place the wall is partway through a step. Holding it there costs more for a larger area, so the binding depends on the defects' spacing.", "r²SCAN+rVV10": 0.173, "r²SCAN": 0.148, "PBEsol": 0.125, "LDA": 0.164, "HSE06": 0.13}, {"member": "Hf₀.₅Zr₀.₅O₂ (ordered, in planes that alternate along c)", "note": "At 1 of its places the flat wall was no minimum, and all or part of it moved with no barrier. The clean barrier in this cell is 20% above that of the same wall in its narrowest cell, for equal areas. At its lowest place the wall is partway through a step. Holding it there costs more for a larger area, so the binding depends on the defects' spacing.", "r²SCAN+rVV10": 0.14, "r²SCAN": 0.114, "PBEsol": 0.1, "LDA": 0.139, "HSE06": 0.1}], "agreement": {"margin": 0.02, "all methods": {"on_each_member's_sign": {"agree": 2, "disagree": 0}, "on_each_pair's_order": {"agree": 1, "disagree": 0}}, "r²SCAN against r²SCAN+rVV10": {"on_each_member's_sign": {"agree": 2, "disagree": 0}, "on_each_pair's_order": {"agree": 1, "disagree": 0}, "mean_difference": -0.0255, "mean_absolute_difference_as_percent_of_the_mean_size": 16.3, "mean_absolute_difference_in_changes_between_members_as_percent_of_their_mean_size": 3.0}, "PBEsol against r²SCAN+rVV10": {"on_each_member's_sign": {"agree": 2, "disagree": 0}, "on_each_pair's_order": {"agree": 1, "disagree": 0}, "mean_difference": -0.044, "mean_absolute_difference_as_percent_of_the_mean_size": 28.1, "mean_absolute_difference_in_changes_between_members_as_percent_of_their_mean_size": 24.2}, "LDA against r²SCAN+rVV10": {"on_each_member's_sign": {"agree": 2, "disagree": 0}, "on_each_pair's_order": {"agree": 1, "disagree": 0}, "mean_difference": -0.005, "mean_absolute_difference_as_percent_of_the_mean_size": 3.2, "mean_absolute_difference_in_changes_between_members_as_percent_of_their_mean_size": 24.2}, "HSE06 against r²SCAN+rVV10": {"on_each_member's_sign": {"agree": 2, "disagree": 0}, "on_each_pair's_order": {"agree": 1, "disagree": 0}, "mean_difference": -0.0415, "mean_absolute_difference_as_percent_of_the_mean_size": 26.5, "mean_absolute_difference_in_changes_between_members_as_percent_of_their_mean_size": 9.1}}}, {"quantity": "the highest climb to pass the defect, in the harder direction, less the clean wall's barrier, in eV", "methods_and_checks": ["Plane-wave PAW DFT at 0 K in the DFT code. The structures are r²SCAN+rVV10's, and the other methods are single points on those, scaled to their own lattices. These barriers are for a periodic cell, and none has been checked against a measurement. In AlN eight defects' effects on one changed by 100% of their mean size, on average, in a cell of twice the area."], "members": [{"member": "HfO₂", "note": "The clean barrier in this cell is 20% above that of the same wall in its narrowest cell, for equal areas. At its lowest place the wall is partway through a step. Holding it there costs more for a larger area, so the binding depends on the defects' spacing.", "r²SCAN+rVV10": 0.26, "r²SCAN": 0.269, "PBEsol": 0.223, "LDA": 0.235, "HSE06": 0.267}, {"member": "Hf₀.₅Zr₀.₅O₂ (ordered, in planes that alternate along c)", "note": "At 1 of its places the flat wall was no minimum, and all or part of it moved with no barrier. The clean barrier in this cell is 20% above that of the same wall in its narrowest cell, for equal areas. At its lowest place the wall is partway through a step. Holding it there costs more for a larger area, so the binding depends on the defects' spacing.", "r²SCAN+rVV10": 0.224, "r²SCAN": 0.232, "PBEsol": 0.193, "LDA": 0.203, "HSE06": 0.235}], "agreement": {"margin": 0.02, "all methods": {"on_each_member's_sign": {"agree": 2, "disagree": 0}, "on_each_pair's_order": {"agree": 1, "disagree": 0}}, "r²SCAN against r²SCAN+rVV10": {"on_each_member's_sign": {"agree": 2, "disagree": 0}, "on_each_pair's_order": {"agree": 1, "disagree": 0}, "mean_difference": 0.0085, "mean_absolute_difference_as_percent_of_the_mean_size": 3.5, "mean_absolute_difference_in_changes_between_members_as_percent_of_their_mean_size": 2.8}, "PBEsol against r²SCAN+rVV10": {"on_each_member's_sign": {"agree": 2, "disagree": 0}, "on_each_pair's_order": {"agree": 1, "disagree": 0}, "mean_difference": -0.034, "mean_absolute_difference_as_percent_of_the_mean_size": 14.0, "mean_absolute_difference_in_changes_between_members_as_percent_of_their_mean_size": 16.7}, "LDA against r²SCAN+rVV10": {"on_each_member's_sign": {"agree": 2, "disagree": 0}, "on_each_pair's_order": {"agree": 1, "disagree": 0}, "mean_difference": -0.023, "mean_absolute_difference_as_percent_of_the_mean_size": 9.5, "mean_absolute_difference_in_changes_between_members_as_percent_of_their_mean_size": 11.1}, "HSE06 against r²SCAN+rVV10": {"on_each_member's_sign": {"agree": 2, "disagree": 0}, "on_each_pair's_order": {"agree": 1, "disagree": 0}, "mean_difference": 0.009, "mean_absolute_difference_as_percent_of_the_mean_size": 3.7, "mean_absolute_difference_in_changes_between_members_as_percent_of_their_mean_size": 11.1}}}]}